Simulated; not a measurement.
{"formula": "TlBa2YF8", "space_group": "I-4m2", "property": "relaxed structure and formation energy", "method": {"name": "r²SCAN", "program": "our DFT code", "known_error": "On oxides and halides in our tests, it missed measured formation enthalpies by 0.07 eV per atom and volumes by 1% on average. Its competing phases and elements may have used any of our builds. Put on one zero, their energies agreed within 0.13 meV per atom in nine of ten, but about one magnetic run in fifty ended in another state."}, "notes": ["A learned potential took the relaxation's first steps, and DFT finished it. No distortion of lower symmetry was looked for, except any that an order of spins or orbitals brings, so the crystal may be unstable against one.", "The values with spin–orbit coupling rest on a further run, with no atom moved. All the others leave it out. In our tests on six compounds, our DFT code and VASP differed by 0.01 eV per atom on average in the coupling's effect on the formation energy.", "The hull is built from a list of measured and predicted phases of these elements, in the same method. Most of those were relaxed by a learned potential and then loosely by DFT, which in a few left the potential's cell as it was.", "In our tests the cohesive energies of 22 transition metals missed by 0.4 eV per atom on average, and a compound carries its elements' errors in proportion.", "Without spin–orbit coupling, which lowers free atoms of Tl, Pb, Bi and Po, the cohesive energy is too high.", "A label such as Ba1 counts that element's sites, in the structure's order.", "Our list of phases has no other structure of this formula, so none was compared.", "The gap of a halide in r²SCAN is typically 25 to 35% too narrow, by our tests.", "With spin–orbit coupling a gap in r²SCAN is usually too narrow, so it needn't be nearer the real one than the gap without."], "structure": {"cell": {"a": 5.955, "c": 12.199}, "sites": [["Tl", "2a", 0, 0, 0], ["Ba", "2b", 0, 0, 0.5], ["Ba", "2c", 0, 0.5, 0.25], ["Y", "2d", 0, 0.5, 0.75], ["F", "16j", 0.2184, 0.2673, 0.6408]], "relaxed_in": "r²SCAN", "before_relaxation": {"source": "a calculated one from the Alexandria database", "space_group": "I-4m2", "cell": {"a": 6.039, "c": 12.343}, "sites": [["Tl", "2a", 0, 0, 0], ["Ba", "2b", 0, 0, 0.5], ["Ba", "2c", 0, 0.5, 0.25], ["Y", "2d", 0, 0.5, 0.75], ["F", "16j", 0.2181, 0.2671, 0.6407]]}}, "values": {"formation_energy_eV_per_atom": -3.867, "energy_above_hull_meV_per_atom": 61, "cohesive_energy_eV_per_atom": 5.31, "band_gap_eV": 4.97, "gap_is_direct": false, "least_direct_gap_eV": 5.17, "density_g_per_cm3": 5.53, "volume_Å3_per_atom": 18.03, "magnetic_order": "none", "formation_energy_with_spin_orbit_eV_per_atom": -3.851, "band_gap_with_spin_orbit_eV": 4.82, "least_direct_gap_with_spin_orbit_eV": 4.95, "dimensions_of_bonding": 3, "is_polar": false, "nearest_neighbours_Å": {"Y–F": 2.32, "Ba–F": 2.67, "Tl–F": 2.77}, "neighbours": {"Tl": "8 F at 2.77 Å [TlF₈ cube]", "Ba1": "8 F at 2.68 Å [distorted BaF₈ cube]", "Ba2": "8 F at 2.67 Å [BaF₈ cube]", "Y": "8 F at 2.32 Å [YF₈ cube]", "F": "1 Y at 2.32 Å, 2 Ba at 2.67 and 2.68 Å and 1 Tl at 2.77 Å"}, "lowest_mixture_of_other_formulas": [{"formula": "Ba4Y3F17", "space_group": "P1", "share_of_atoms": 0.667, "formation_energy_eV_per_atom": -4.376, "structure_is_from": "the Materials Project"}, {"formula": "BaF2", "space_group": "Fm-3m", "share_of_atoms": 0.167, "formation_energy_eV_per_atom": -4.183, "structure_is_from": "the Materials Project"}, {"formula": "TlF", "space_group": "Pbcm", "share_of_atoms": 0.167, "formation_energy_eV_per_atom": -1.882, "structure_is_from": "the Materials Project"}], "energy_above_that_mixture_meV_per_atom": 61}, "notes_on_the_results": {"notes": ["Through its 8 F, Tl shares edges with 8 Ba and 4 Y. Through its 8 F, each Ba shares edges with 4 Tl, 4 Ba and 4 Y. Through its 8 F, Y shares edges with 4 Tl and 8 Ba.", "The formation energy is relative to hcp Tl, bcc Ba, hcp Y (ferromagnetic in r²SCAN, unlike the real metal; the moments lower that metal by about 40 meV per Y atom) and F₂ molecules.", "No moments survive from a start with parallel spins.", "The band gap is indirect, from the zone-boundary point k = (0.5, 0.5, 0.5) to the zone-boundary point k = (0.5, 0, 0.5). The least direct gap lies at the zone-boundary point k = (0.5, 0, 0.5). Here k is in the reciprocal axes of the conventional cell."]}, "run_times": {"relaxation_and_ground_state": ["The learned potential PET-MAD, first guess at the structure, which DFT may not use (12 atoms): 9 s on 4 vCPUs (AMD EPYC).", "Our DFT code, r²SCAN single point, 2 runs (12 atoms): 10 s (32 k-points) and 26 s (75 k-points, spin-polarised) on 4 vCPUs (Intel Xeon).", "Our DFT code, r²SCAN relaxation (12 atoms, 75 k-points, 5 steps): 29 s on 4 vCPUs (Intel Xeon).", "Our DFT code, r²SCAN relaxation (12 atoms, 200 k-points, 2 steps): 10 s on 16 vCPUs (Intel Xeon).", "Our DFT code, r²SCAN single point with band energies, 3 runs (12 atoms, 75 k-points): from 21 s (bands at 21 k-points) to 38 s (bands at 51 k-points) on 4 vCPUs (Intel Xeon), summing to 92 s.", "Our DFT code, r²SCAN+SOC single point with band energies, 2 runs (12 atoms, 32 k-points): 13 s (bands at 11 k-points) and 21 s (with a search for the band edges over many further k-points) on 16 vCPUs (Intel Xeon).", "Together these used 23 vCPU-minutes."]}}